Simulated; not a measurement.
{"formula": "ZnInF5", "space_group": "C2/c", "property": "band gap under pressure", "method": {"name": "r²SCAN, from cells of slightly less and more volume with the shape and atoms relaxed, at 0 K", "program": "dft", "known_error": "In our tests of r²SCAN on nine mostly stiff crystals without moments, the gap's dE/d ln V was on average 1.0 eV from the measured one and its dE/dP 7 meV per GPa, though a soft crystal's error per GPa can be many times that."}, "notes": ["The remaining notes are on the crystal's structure and ground state.", "The gap of a halide in r²SCAN is typically 25 to 35% too narrow, by our tests."], "caution": "Some of these results are doubtful; see the notes after them.", "values": {"gap_slope_with_pressure_meV_per_GPa": 7.3, "gap_slope_with_log_volume_eV": -0.72, "least_direct_gap_slope_with_log_volume_eV": -0.45, "hydrostatic_bulk_modulus_GPa": 98.8}, "structure": {"cell": {"a": 8.703, "b": 6.498, "c": 7.307, "beta": 114.04}, "sites": [["Zn", "4a", 0, 0, 0], ["In", "4e", 0, 0.4495, 0.25], ["F", "4e", 0, 0.1174, 0.25], ["F", "8f", 0.0166, 0.3145, 0.9617], ["F", "8f", 0.2463, 0.043, 0.6337]], "relaxed_in": "r²SCAN", "starting_structure": "a calculated one from the Alexandria database"}, "ground_state": {"method": "r²SCAN", "program": "dft", "energy_above_hull_meV_per_atom": 33, "band_gap_eV": 3.83, "magnetic_order": "none"}, "notes_on_the_results": {"notes": ["With 2% less and more volume (steps of 0.02 in ln V), and the shape and atoms relaxed, the pressure changes by +2.01 and −1.94 GPa, which is a bulk modulus of 98.8 GPa. Each 1% of volume changes a by 0.42%, b by 0.30% and c by 0.38%, and the angles too.", "The r²SCAN gap changes by +14 meV when squeezed and by −14 meV when stretched, so dE/d ln V is −0.72 eV and dE/dP is 7.3 meV per GPa.", "The least direct gap changes by +7 meV when squeezed and by −11 meV when stretched, so its dE/d ln V is −0.45 eV and its dE/dP is 4.6 meV per GPa.", "A slope of under 1 eV in the volume is within the method's error, so even its sign is unsure."]}, "run_times": {"this_property": ["r²SCAN relaxation in a fixed cell, 9 runs (14 atoms, 245 k-points): from 9 s (2 steps) to 18 s (4 steps) on 16 vCPUs (AMD EPYC), summing to 2.1 min.", "r²SCAN single point with band energies, 3 runs (14 atoms, bands at 43 k-points): from 13 s (60 k-points) to 14 s (63 k-points) on 4 vCPUs (AMD EPYC), summing to 40 s.", "Together these used 36 vCPU-minutes."]}}